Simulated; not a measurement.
{"formula": "V5MoAl2", "space_group": "P-4m2", "property": "plasma frequency and Fermi velocity", "method": {"name": "r²SCAN", "program": "The DFT code and BoltzTraP2 26.3.1", "known_error": "In our tests on 28 metals, its plasma frequencies missed the measured ones by 13% in the median and were mostly too high, most of all in the magnets Fe and FeSn, at 1.7 and 2.6 times the measured."}, "notes": ["BoltzTraP2 interpolated the bands from 448 irreducible k-points. The sums over the Fermi surface are at 300 K, without spin–orbit coupling. The plasma frequency is Drude's, unscreened. All electrons are taken to have one mean free path λ, which isn't calculated. Correlations that make electrons heavier are left out.", "These are the figures of the magnetic order that is given, and can change much with that order.", "The remaining notes are on the crystal's structure and ground state.", "r²SCAN can give a metal moments that are too large, or that the real one lacks, and can choose the wrong order."], "caution": "The crystal's structure or ground state is in some doubt; see the notes after the results.", "values": {"plasma_frequency_eV": 2.83, "rms_fermi_velocity_1e5_m_per_s": 2.24, "resistivity_times_mean_free_path_1e-16_ohm_m2": 14.5, "lowest_plasma_frequency_eV": 2.6, "highest_plasma_frequency_eV": 2.95, "resistivity_times_mean_free_path_along_best_axis_1e-16_ohm_m2": 13.8, "resistivity_times_mean_free_path_along_worst_axis_1e-16_ohm_m2": 16.2, "spin_polarisation_of_current_percent": -50}, "structure": {"cell": {"a": 4.817, "c": 4.808}, "sites": [["V", "1a", 0, 0, 0], ["V", "4k", 0.2535, 0.5, 0.2538], ["Mo", "1d", 0, 0, 0.5], ["Al", "2g", 0, 0.5, 0.7535]], "relaxed_in": "r²SCAN", "starting_structure": "a calculated one from the Open Quantum Materials Database"}, "ground_state": {"method": "r²SCAN", "program": "dft", "energy_above_hull_meV_per_atom": 75, "magnetic_order": "ferromagnetic", "kind_of_order_is_decided_in_this_method": false}, "notes_on_the_results": {"notes": ["The plasma frequency is 2.95 eV in the ab plane and 2.60 along c, with a root mean square of 2.83.", "The resistivity times λ is 13.8 × 10⁻¹⁶ Ω m² in the ab plane and 16.2 along c, with a harmonic mean of 14.5.", "The mean plasma frequency is 1.41 eV for the majority spin and 2.46 eV for the minority spin, which add in squares. In these sums the two spins have 0.28 and 0.57 states per eV and atom, with root-mean-square velocities of 1.96 and 2.37 × 10⁵ m/s. With one relaxation time, the current's spin polarisation is 50%, in favour of the minority spin.", "The remaining notes are on the crystal's structure and ground state.", "The magnetic order is undecided, since the lowest states are too close to rank with confidence."]}, "run_times": {"this_property": ["r²SCAN single point with band energies, 5 runs (8 atoms, 768 k-points, spin-polarised): from 16 s (bands at 75 k-points) to 32 s (bands at 320 k-points) on 16 vCPUs (AMD EPYC), summing to 2.0 min.", "BoltzTraP2, band interpolation and Boltzmann transport, 3 runs (8 atoms): from 6 s (18 bands, 75 irreducible k-points) to 9 s (19 bands, 448 irreducible k-points) on 4 vCPUs (Intel Xeon), summing to 22 s.", "Together these used 33 vCPU-minutes."]}}